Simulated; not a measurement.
{"formula": "NdEr3S6", "space_group": "P2_1/m", "property": "point defect", "of": {"defect": "Mg on Nd's site"}, "method": {"name": "HSE06 supercell at one k-point, with the atoms held where r²SCAN left them after a search in PBEsol, and corrected for its size", "program": "VASP 6.6.1, with our DFT code for the band gap and the permittivities, and pydefect 0.10.1 for the correction"}, "notes": ["Charges from +1 to −1 were calculated, in a supercell of 60 atoms whose images lie 11.0 Å apart. There, at one mean-value k-point, away from Γ, VASP relaxed ten defect structures with PBEsol, and then, with r²SCAN, the best at each charge that the defect held. A relaxation stops, often at its first step in the second functional, once it is predicted to gain under 4 meV more in the first or 8 meV in the second, and that gain is counted. One that runs out of steps may have up to 50 meV left. The size correction (after Kumagai and Oba) uses a static permittivity of 14.3 to 16.9 by axis.", "VASP then ran HSE06 on three of the defect's structures and on the perfect cell, with the atoms held. Those are the states that were stable in r²SCAN or might become so, and the hybrid hasn't tested any other charge. The valence-band top is the perfect cell's highest level, moved by r²SCAN's step from its k-point to the true top, and the gap of 1.8 eV is HSE06's by our DFT code. The 4f electrons of Nd and Er are held in the core, so any band edge, level or trapping that they would bring is left out.", "This Mg has no valence electron left to give once the defect's charge is −1, so at +1 the further holes are on the host's atoms. Only the nearest neighbours are listed, so longer bonds may be left out.", "The remaining notes are on the crystal's structure and ground state.", "Nd and Er are calculated as trivalent, with their 4f electrons held in the core, so those moments and levels are left out. Their PAW files are pslibrary's, regenerated with an added f projector that was set by agreement with VASP.", "The gap in r²SCAN is typically 20 to 30% too narrow, by our tests."], "structure": {"cell": {"a": 10.992, "b": 3.952, "c": 11.262, "beta": 108.85}, "sites": [["Nd", "2e", 0.0492, 0.25, 0.1952], ["Er", "2e", 0.1614, 0.25, 0.5868], ["Er", "2e", 0.4412, 0.25, 0.3328], ["Er", "2e", 0.6801, 0.25, 0.0019], ["S", "2e", 0.1186, 0.25, 0.9635], ["S", "2e", 0.3944, 0.25, 0.5584], ["S", "2e", 0.4777, 0.25, 0.1117], ["S", "2e", 0.7343, 0.25, 0.7719], ["S", "2e", 0.8027, 0.25, 0.2513], ["S", "2e", 0.9182, 0.25, 0.5932]], "relaxed_in": "r²SCAN", "starting_structure": "a calculated one from the Materials Project"}, "values": {"host_band_gap_eV": 1.8, "stable_charges": [1, -1], "transition_levels": [{"charges": "+1/-1", "above_valence_band_eV": 0.54, "below_conduction_band_eV": 1.26}]}, "ground_state": {"method": "r²SCAN", "program": "our DFT code", "energy_above_hull_meV_per_atom": 0, "magnetic_order_without_4f_moments": "none"}, "notes_on_the_results": {"notes": ["As the Fermi level rises through the gap, the defect's charge goes from +1 to −1. (+1/−1) lies 0.54 eV above the valence-band top and 1.26 eV below the conduction-band bottom. It takes more than one electron at once (negative U), and there the charge 0 lies 0.40 eV higher.", "Counting from the valence-band top, the study from r²SCAN's energies, in the same gap, has (+1/−1) at 0.45 eV.", "At a charge of −1, it has 4 S at 2.53 to 2.83 Å, where Nd had 8 S at 2.89 to 3.03 Å (of which 4 S are now 3.35 to 3.58 Å away), and lies 0.6 Å off the site. At a charge of +1, it has 5 S at 2.48 to 3.07 Å, where Nd had 8 S at 2.89 to 3.03 Å (of which 3 S are now 3.23 to 3.92 Å away), and lies 0.8 Å off the site, and one S atom has moved 1.1 Å towards the defect's site, and two S have formed a bond of 2.11 Å."], "on_the_method": {"known_error": "Only two deep acceptors' levels were checked, which were 0.06 and 0.13 eV deeper than measured."}}, "run_times": {"this_property": ["Our DFT code, r²SCAN single point (20 atoms, 24 k-points): 19 s on 4 vCPUs (Intel Xeon).", "Our DFT code, HSE06 single point (20 atoms, 48 k-points): 1.9 min on 32 vCPUs (AMD EPYC).", "Our DFT code, r²SCAN single point with band energies (20 atoms, 48 k-points, bands at 4 k-points): 24 s on 4 vCPUs (Intel Xeon).", "Our DFT code, r²SCAN DFPT Γ-point phonons, permittivity and Born charges with their ground state (20 atoms, 48 k-points, 336-point k-mesh for the field's response in a reduced basis): 34 min on 16 vCPUs (Intel Xeon).", "pydefect, finite-size charge corrections, 20 runs: 2 to 4 s each on 4 vCPUs (AMD EPYC), summing to 56 s.", "Its runs, timed or not, include those on the perfect crystal, and the semilocal search for the defect's structures."]}}